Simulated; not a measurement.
{"reaction": "[Sr(H₂O)₉]²⁺ + NH₃ ⇌ [Sr(NH₃)(H₂O)₈]²⁺ + H₂O", "what": "Binding of NH₃, to give Sr(II) with 1 × ammonia, at a net charge of +2", "ligand": {"name": "ammonia", "as_a_neutral_molecule": "NH₃", "SMILES_without_its_movable_protons,_and_with_its_donors_numbered": "[NH3:1]"}, "about": "An equilibrium in water at 25 °C and infinite dilution, of the sort that decides what wet etches, cleans and polishes dissolve and keep in solution. A complex here has one central atom, and is given in its lowest form found, with whatever number of bound waters that has. Ions and ligands are crossed to fill series, so many of these species would really precipitate, polymerise or react further, or form too slowly to be seen, and none of that is considered.", "series": ["Binding of NH₃, to give M(II) with 1 × ammonia, at a net charge of +2", "Binding of L, with a charge of 0, to give Sr(II) with 1 × L, at a net charge of +2", "Binding of NH₃, to give Sr(II) with n × ammonia, at a net charge of +2"], "method": {"solvent": "There are two models of the water, both inside a continuum. The fuller one gives each solute 12 explicit outer waters, beyond any that are bound to its centre. The other has no outer waters. The continuum has no hydrogen bonds, and hydrates small or highly charged ions too weakly, so without outer waters a reaction that neutralises charge is often too favourable by many powers of ten.", "structures": "The learned potential OrbMol-v2, with a cheap continuum and corrections from DFT, searched the number of bound waters, the donors, the protons' places, the shape and the conformation. The lowest forms were then relaxed in B3LYP-D4 by PySCF, in C-PCM water with SMD's radii, with def2-SVP on H to F, def2-TZVP on heavier atoms (less the main groups' f functions), and diffuse functions on N, chalcogens and halogens. They were ranked by their free energy in ωB97M-V, the main method, less 8 kJ/mol for each bound water, which is our estimate of its gain from outer waters. The lowest was given outer waters, as were any close second and any likely form with one or two more bound waters, which may last only among outer ones. The lowest of those was then taken, by that method and the potential's vibrations, or by DFT's own where those were in doubt. It's used in every method. The model with no outer waters uses the form from which that cluster was begun, which needn't be its own lowest. Except under its clusters, a species is described below as it is with no outer waters.", "outer_waters": "The learned potential searched about 250 arrangements of the outer waters on that form, and B3LYP-D4 relaxed the whole of the likeliest cluster in which the solute keeps its protons and ligands. Its vibrations are from one-sided differences of DFT's forces, less the potential's estimate of their anharmonic error. A solute X has the chemical potential of X(H₂O)₁₂, less that of (H₂O)₁₂ at a twelfth of the liquid's concentration. One minimum so stands for the liquid's many arrangements. Bound waters may come off as it relaxes, which leaves more than 12 outer ones, and those further ones are subtracted at water's own chemical potential. The solute's conformation isn't searched again among the waters, so it may keep an inner hydrogen bond that they would really open. A free ligand, or an ion with only water's ligands, usually has the mean of two or three independent searches. Any CCSD(T) value with outer waters is ωB97M-V's, plus what CCSD(T) changes in the reaction without them, in which each proton is for this counted as H₃O⁺ less H₂O. There is none if a species has another form among the waters.", "free_energies": "All methods share the terms for nuclear motion: a rigid rotor with B3LYP-D4's unscaled harmonic vibrations, from differences of its forces, with Grimme's free-rotor entropy for modes under about 100 cm⁻¹. Small imaginary wavenumbers, which waters' nearly free turns often give, count as real. The terms include the spin's multiplicity and the symmetry number, which for a complex and its clusters is that of its donors on the nearest ideal polyhedron, halved if it's chiral and its ligand isn't. A linear complex has the whole molecule's, if that is larger. Other forms, conformers and orbital degeneracy aren't counted. Solutes are at 1 mol/L, and water is the pure liquid.", "energies": "Final energies are single points by PySCF, in the def2-TZVPD basis with density fitting, in SMD's continuum of water at 25 °C, with SMD18's radii for Br and I and at least 2 Å for each metal. Elements past Kr have def2's scalar-relativistic core potentials, and there is no other relativity, no spin–orbit coupling and no counterpoise correction. The second continuum is C-PCM, with 1.2 times the van der Waals radii (1.32 Å for H, and at least 2.4 Å for metals) and no surface tensions. The values in a vacuum are on the same structures. There most ions with two or more negative charges don't bind their last electrons, which only the basis holds in. ωB97M-V was repeated in def2-QZVPPD, as a check of the basis. Psi4 repeated ωB97M-V as a second code, with PCMSolver's IEF-PCM on the same spheres, in the median of five tilings. It began from PySCF's orbitals in a small basis, and took from PySCF SMD's surface tensions and any core potentials' integrals.", "water": "With outer waters, a water molecule's chemical potential is the step from (H₂O)₁₂ to (H₂O)₁₃, by the means of about 16 searches of each. Without them, it's that of one molecule in the continuum, at 55.34 mol/L.", "properties": "Charges, spins and Wiberg's bond orders are of ωB97M-V's orbitals in SMD, in intrinsic atomic orbitals that are built on the free atoms' Hartree–Fock orbitals. The frontier levels are that calculation's too, where the lowest empty one is often a diffuse state, and the dipole is about the centre of mass.", "tests": "Of 464 species that were searched again with twice the starts, 13 came out over 14 kJ/mol lower with outer waters, which is 2.5 powers of ten in a constant, and 13 as much higher. The largest fall was 25 kJ/mol. Of 925 searches of outer waters on ions that had several, 1 ended over 25 kJ/mol above their middle one, or the lower of two. Such a stray is left out, but wouldn't be noticed in a complex with a ligand, which nearly always has only one. In 189 reactions with no outer waters, ωB97M-V/def2-QZVPPD was 2.9 kJ/mol from the main method on average (4.2% of their free energies' mean size). In 189 reactions with no outer waters, ωB97M-V by Psi4 was 0.9 kJ/mol from the main method on average (1.3% of their free energies' mean size).", "runs": "The runs below include those on rival forms, whose warnings needn't apply to the forms that are used."}, "results": [{"model": "with 12 outer waters", "equation": "[Sr(H₂O)₉]²⁺ + NH₃ ⇌ [Sr(NH₃)(H₂O)₈]²⁺ + H₂O", "known_error": "Against 553 binding constants that were measured, or follow from measured constants, ωB97M-V's values with 12 outer waters were 2.5 powers of ten off on average (50% of their mean size), with a mean error of +1.8. The other methods' average misses were: PBE0-D3(BJ) 3.3, r²SCAN-D4 2.9, CCSD(T) 2.5 (on 131). Between like-charged cases that differ only in the ion or the ligand, the 2741 changes were off by 67% of their measured mean size, and 92% of the 1754 of a power of ten or more had the right sign. Within one oxidation state, the 2708 changes were off by 67% of their measured mean size, and 92% of the 1736 of a power of ten or more had the right sign. The check of ωB97M-V, whose marks were 2 powers of ten, 50% and 85%, was missed. For the 270 with a ligand that we class, like this one, as binding by one donor, the mean error was +0.3, with a standard deviation of 1.9. For the 78 with this case's charges, the mean error was +2.4, with a standard deviation of 1.8. For the 11 with this ion, the mean error was +0.3, with a standard deviation of 3.9. For the 23 with this ligand, the mean error was +1.3, with a standard deviation of 1.1.", "scatter": "Independent searches of one solute's outer waters scatter by about 6 kJ/mol, which here is a standard deviation of about 1.4 in the value.", "log₁₀ K of binding": {"ωB97M-V": 0.9, "PBE0-D3(BJ)": 2.1, "r²SCAN-D4": 0.9}, "agreement": "The 3 methods agree in sign, and span 1.2. They share the structures and the model of the water, whose errors aren't in that spread."}, {"model": "with no outer waters", "equation": "[Sr(H₂O)₉]²⁺ + NH₃ ⇌ [Sr(NH₃)(H₂O)₈]²⁺ + H₂O", "known_error": "Against 553 binding constants that were measured, or follow from measured constants, ωB97M-V's values with no outer waters were 9.3 powers of ten off on average (185% of their mean size), with a mean error of +9.3. The other methods' average misses were: PBE0-D3(BJ) 10.0, r²SCAN-D4 10.1, LC-ωPBE-D3(BJ) 10.4, CCSD(T) 9.1 (on 188). Between like-charged cases that differ only in the ion or the ligand, the 2741 changes were off by 121% of their measured mean size, and 93% of the 1754 of a power of ten or more had the right sign. Within one oxidation state, the 2708 changes were off by 120% of their measured mean size, and 93% of the 1736 of a power of ten or more had the right sign. The check of ωB97M-V, whose marks were 2 powers of ten, 50% and 85%, was missed. For the 270 with a ligand that we class, like this one, as binding by one donor, the mean error was +6.9, with a standard deviation of 5.1. For the 78 with this case's charges, the mean error was +4.3, with a standard deviation of 3.5. For the 11 with this ion, the mean error was +4.6, with a standard deviation of 4.9. For the 23 with this ligand, the mean error was +3.0, with a standard deviation of 1.5.", "log₁₀ K of binding": {"ωB97M-V": -1.2, "PBE0-D3(BJ)": -0.6, "r²SCAN-D4": -1.2, "LC-ωPBE-D3(BJ)": -0.6}, "agreement": "The 4 methods agree in sign, and span 0.6, or 50% of ωB97M-V's value. They share the structures and the model of the water, whose errors aren't in that spread.", "in_another_continuum": {"ωB97M-V in C-PCM": -1.8}, "repeats": {"ωB97M-V": -1.19, "ωB97M-V/def2-QZVPPD": -1.37, "ωB97M-V by Psi4": -1.25}}], "free_energy's_parts_kJ_per_mol": {"ωB97M-V energy in a vacuum": -10.9, "ωB97M-V SMD solvation": -0.6, "B3LYP-D4 nuclear motion, with spin and symmetry": 18.3, "total with no outer waters": 6.8, "ωB97M-V change to the model with outer waters": -12.1, "total with 12 outer waters": -5.3}, "species": [{"species": "[Sr(H₂O)₉]²⁺", "spin": "singlet", "coordination_number": 9, "shape": "tricapped trigonal prismatic", "bonds_to_the_centre": [{"donor": "H₂O", "B3LYP-D4_lengths_Å": [2.649, 2.651, 2.651, 2.652, 2.655, 2.657, 2.689, 2.695, 2.705], "ωB97M-V_bond_orders": [0.05, 0.05, 0.05, 0.05, 0.05, 0.05, 0.04, 0.04, 0.04]}], "ωB97M-V_charges_e": {"Sr": 1.78, "H₂O, on average": 0.02}, "most_positive_proton": {"on": "O", "ωB97M-V_charge_e": 0.421, "B3LYP-D4_bond_length_Å": 0.969}, "ωB97M-V_levels_eV": {"highest filled": -11.911, "lowest empty": 0.243}, "ωB97M-V_dipole_D": 2.16, "ωB97M-V_SMD_solvation_energy_kJ_per_mol": -810.6, "B3LYP-D4_zero_point_energy_kJ_per_mol": 547.8, "B3LYP-D4_symmetric_stretch_of_the_bonds_to_the_centre_cm⁻¹": 219, "symmetry_number": 6, "searched": {"relaxations by the learned potential": 264, "constitutions ranked by DFT": 10, "forms that DFT began to relax": 6}, "other_forms": [{"form": "[Sr(H₂O)₈]²⁺", "spin": "singlet", "shape": "square antiprismatic", "donors": {"H₂O": 8}, "free_energy_above_it_with_no_outer_waters_kJ_per_mol": {"ωB97M-V": 1.1, "PBE0-D3(BJ)": -2.7, "r²SCAN-D4": 2.9, "LC-ωPBE-D3(BJ)": -4.3}}, {"form": "[Sr(H₂O)₇]²⁺", "spin": "singlet", "shape": "capped trigonal prismatic", "donors": {"H₂O": 7}, "free_energy_above_it_with_no_outer_waters_kJ_per_mol": {"ωB97M-V": 0.8, "PBE0-D3(BJ)": -6.0, "r²SCAN-D4": 3.9, "LC-ωPBE-D3(BJ)": -8.9}}], "forms_compared_with_outer_waters": {"about": "Each is from its own search, and as DFT left it. Their free energies are by ωB97M-V and the learned potential's vibrations, and are unsure by about 10 kJ/mol. ", "forms": [{"form": "[Sr(H₂O)₉]²⁺", "spin": "singlet", "shape": "capped square antiprismatic", "donors": {"H₂O": 9}, "free_energy_kJ_per_mol": 0}, {"form": "[Sr(H₂O)₇]²⁺", "spin": "singlet", "shape": "capped trigonal prismatic", "donors": {"H₂O": 7}, "free_energy_kJ_per_mol": 7}]}, "its_clusters_with_outer_waters": [{"hydrogen_bonds_given_to_the_outer_waters": 16, "hydrogen_bonds_taken_from_them": 8, "ωB97M-V_charge_on_them_e": 0.35, "B3LYP-D4_bonds_to_the_centre_Å": {"H₂O": [2.667, 2.672, 2.692, 2.709, 2.725, 2.726, 2.738, 2.742, 2.793]}, "ωB97M-V_chemical_potential_less_that_with_no_outer_waters_kJ_per_mol": 20.3}, {"hydrogen_bonds_given_to_the_outer_waters": 15, "hydrogen_bonds_taken_from_them": 6, "ωB97M-V_charge_on_them_e": 0.44, "B3LYP-D4_bonds_to_the_centre_Å": {"H₂O": [2.648, 2.669, 2.695, 2.701, 2.701, 2.717, 2.749, 2.789, 2.792]}, "ωB97M-V_chemical_potential_less_that_with_no_outer_waters_kJ_per_mol": 24.8}]}, {"species": "NH₃", "spin": "singlet", "most_positive_proton": {"on": "N", "ωB97M-V_charge_e": 0.304, "B3LYP-D4_bond_length_Å": 1.023}, "ωB97M-V_most_negative_donor's_charge_e": -0.91, "ωB97M-V_levels_eV": {"highest filled": -10.225, "lowest empty": 1.528}, "ωB97M-V_dipole_D": 2.06, "ωB97M-V_SMD_solvation_energy_kJ_per_mol": -13.8, "B3LYP-D4_zero_point_energy_kJ_per_mol": 88.7, "symmetry_number": 3, "searched": {"relaxations by the learned potential": 88, "constitutions ranked by DFT": 1, "forms that DFT began to relax": 1}, "its_clusters_with_outer_waters": [{"hydrogen_bonds_given_to_the_outer_waters": 0, "hydrogen_bonds_taken_from_them": 1, "ωB97M-V_charge_on_them_e": -0.11, "ωB97M-V_chemical_potential_less_that_with_no_outer_waters_kJ_per_mol": 13.4}, {"hydrogen_bonds_given_to_the_outer_waters": 0, "hydrogen_bonds_taken_from_them": 1, "ωB97M-V_charge_on_them_e": -0.12, "ωB97M-V_chemical_potential_less_that_with_no_outer_waters_kJ_per_mol": 7.4}, {"hydrogen_bonds_given_to_the_outer_waters": 1, "hydrogen_bonds_taken_from_them": 1, "ωB97M-V_charge_on_them_e": -0.1, "ωB97M-V_chemical_potential_less_that_with_no_outer_waters_kJ_per_mol": 12.0}]}, {"species": "[Sr(NH₃)(H₂O)₈]²⁺", "spin": "singlet", "coordination_number": 9, "shape": "tricapped trigonal prismatic", "bonds_to_the_centre": [{"donor": "NH₃", "B3LYP-D4_lengths_Å": [2.722], "ωB97M-V_bond_orders": [0.06]}, {"donor": "H₂O", "B3LYP-D4_lengths_Å": [2.649, 2.655, 2.655, 2.663, 2.685, 2.689, 2.695, 2.796], "ωB97M-V_bond_orders": [0.05, 0.05, 0.05, 0.05, 0.04, 0.04, 0.04, 0.04]}], "ωB97M-V_charges_e": {"Sr": 1.77, "NH₃": 0.03, "H₂O, on average": 0.02}, "most_positive_proton": {"on": "O", "ωB97M-V_charge_e": 0.421, "B3LYP-D4_bond_length_Å": 0.97}, "ωB97M-V_levels_eV": {"highest filled": -10.934, "lowest empty": 0.258}, "ωB97M-V_dipole_D": 3.07, "ωB97M-V_SMD_solvation_energy_kJ_per_mol": -794.2, "B3LYP-D4_zero_point_energy_kJ_per_mol": 587.5, "symmetry_number": 1, "searched": {"relaxations by the learned potential": 264, "constitutions ranked by DFT": 10, "forms that DFT began to relax": 6}, "other_forms": [{"form": "[Sr(NH₃)(H₂O)₇]²⁺", "spin": "singlet", "shape": "square antiprismatic", "donors": {"NH₃": 1, "H₂O": 7}, "free_energy_above_it_with_no_outer_waters_kJ_per_mol": {"ωB97M-V": -8.1, "PBE0-D3(BJ)": -10.9, "r²SCAN-D4": -6.4, "LC-ωPBE-D3(BJ)": -12.8}}, {"form": "[Sr(NH₃)(H₂O)₆]²⁺", "spin": "singlet", "shape": "capped trigonal prismatic", "donors": {"NH₃": 1, "H₂O": 6}, "free_energy_above_it_with_no_outer_waters_kJ_per_mol": {"ωB97M-V": -4.2, "PBE0-D3(BJ)": -10.3, "r²SCAN-D4": -1.2, "LC-ωPBE-D3(BJ)": -13.5}}], "B3LYP-D4_harmonic_wavenumbers_cm⁻¹": "31 44 52 62 66 74 75 79 82 88 90 95 99 102 106 113 119 122 127 141 147 152 162 165 168 172 179 182 202 205 210 213 215 222 226 227 232 244 258 261 302 333 341 343 354 358 363 370 374 395 534 1126 1558 1574 1574 1574 1576 1576 1579 1586 1596 1596 3453 3568 3569 3674 3770 3771 3771 3771 3772 3772 3773 3826 3848 3849 3850 3850 3850 3851 3851", "B3LYP-D4_atoms_Å": "Sr 0.000 0.000 0.000; N -1.734 -0.759 1.955; H -1.553 -0.334 2.868; H -2.703 -0.527 1.724; H -1.717 -1.771 2.108; O 0.753 -2.511 0.384; O -1.751 -1.862 -1.134; O 2.620 -0.295 -0.528; O 0.947 2.226 -1.114; O 1.500 0.207 2.180; O 0.311 -0.715 -2.580; O -0.723 2.206 1.349; O -2.148 1.087 -1.120; H 1.661 -2.686 0.672; H 0.208 -3.141 0.880; H -2.699 -1.662 -1.179; H -1.704 -2.793 -0.867; H 2.875 -0.334 -1.462; H 3.255 0.315 -0.124; H 0.349 2.949 -1.357; H 1.566 2.155 -1.857; H 2.160 -0.471 2.392; H 1.086 0.424 3.029; H 0.220 -0.073 -3.300; H -0.508 -1.245 -2.597; H -0.131 2.972 1.307; H -0.971 2.140 2.284; H -2.359 0.904 -2.049; H -2.272 2.043 -1.022", "forms_compared_with_outer_waters": {"about": "Each is from its own search, and as DFT left it. Their free energies are by ωB97M-V and the learned potential's vibrations, and are unsure by about 10 kJ/mol. ", "forms": [{"form": "[Sr(NH₃)(H₂O)₈]²⁺", "spin": "singlet", "shape": "tricapped trigonal prismatic", "donors": {"NH₃": 1, "H₂O": 8}, "free_energy_kJ_per_mol": 0}, {"form": "[Sr(NH₃)(H₂O)₇]²⁺", "spin": "singlet", "shape": "dodecahedral", "donors": {"NH₃": 1, "H₂O": 7}, "free_energy_kJ_per_mol": 6}]}, "its_clusters_with_outer_waters": [{"hydrogen_bonds_given_to_the_outer_waters": 14, "hydrogen_bonds_taken_from_them": 5, "ωB97M-V_charge_on_them_e": 0.51, "B3LYP-D4_bonds_to_the_centre_Å": {"NH₃": [2.724], "H₂O": [2.662, 2.662, 2.691, 2.693, 2.777, 2.799, 2.813, 2.821]}, "ωB97M-V_chemical_potential_less_that_with_no_outer_waters_kJ_per_mol": 12.4}], "the_first_cluster's_B3LYP-D4_atoms_Å": "Sr 0.000 0.000 0.000; N -1.748 -1.392 1.559; H -1.609 -1.221 2.557; H -2.718 -1.140 1.361; H -1.681 -2.402 1.427; O 1.079 -2.518 0.673; O -1.284 -1.945 -1.552; O 2.704 -0.562 -0.288; O 1.212 2.334 -0.569; O 1.215 0.397 2.335; O 0.610 -0.474 -2.704; O -1.458 1.695 1.444; O -1.768 1.293 -1.567; H 1.927 -2.155 0.347; H 1.139 -2.507 1.658; H -2.232 -1.703 -1.644; H -1.233 -2.856 -1.185; H 3.095 -0.386 -1.167; H 3.274 -0.111 0.372; H 1.982 2.587 -0.010; H 1.552 2.406 -1.492; H 2.189 0.524 2.253; H 0.892 1.177 2.842; H 0.195 0.222 -3.260; H -0.062 -1.184 -2.608; H -1.932 2.418 0.987; H -1.012 2.109 2.213; H -1.380 1.534 -2.436; H -2.119 2.135 -1.198; O -0.696 -4.326 -0.297; H -0.300 -5.020 -0.844; H 0.063 -3.799 0.053; O 2.174 2.499 -3.155; H 2.713 1.674 -3.218; H 2.753 3.229 -3.420; O -0.072 4.707 -0.125; H 0.371 3.851 -0.369; H 0.214 5.349 -0.794; O 1.020 -2.113 3.397; H 1.818 -2.308 3.910; H 1.090 -1.155 3.161; O -3.712 -0.642 -1.705; H -4.180 -0.618 -2.552; H -3.107 0.140 -1.719; O 3.272 3.337 1.041; H 3.894 3.910 0.569; H 2.682 3.940 1.556; O -0.362 1.827 -3.900; H 0.536 2.217 -3.781; H -0.594 1.932 -4.834; O 3.225 -0.026 -2.992; H 2.303 -0.384 -3.045; H 3.751 -0.520 -3.639; O 1.301 4.798 2.244; H 1.402 5.675 2.644; H 0.759 4.924 1.425; O -2.543 3.600 -0.275; H -3.326 4.170 -0.300; H -1.750 4.190 -0.268; O 0.154 2.660 3.490; H 0.567 3.495 3.159; H -0.081 2.812 4.417; O 3.876 0.822 1.792; H 3.807 1.790 1.599; H 4.640 0.702 2.374"}], "run_times": ["a search by a learned potential (OrbMol-v2, with a cheap continuum), with single points by B3LYP-D4 in C-PCM water in PySCF, 4 runs (3 to 29 atoms): 18 to 281 s each on 8 vCPUs (AMD EPYC, Intel Xeon).", "relaxation of the likeliest forms by B3LYP-D4 in C-PCM water, in PySCF, 3 runs (23 to 29 atoms): 279 to 1,068 s each on 8 vCPUs (AMD EPYC, Intel Xeon).", "a search by a learned potential (OrbMol-v2, with a cheap continuum), with single points and forces by B3LYP-D4 in C-PCM water in PySCF, 2 runs (28 to 29 atoms): 364 to 458 s each on 8 vCPUs (AMD EPYC).", "relaxation of the likeliest forms by B3LYP-D4 in C-PCM water, in PySCF, 2 runs (3 to 4 atoms): 17 to 23 s each on 4 vCPUs (AMD EPYC).", "vibrations by B3LYP-D4 in C-PCM water, in PySCF, 2 runs (3 to 4 atoms): 5 to 7 s each on 4 vCPUs (AMD EPYC).", "def2-TZVPD single points in PySCF, in four functionals in SMD water, and in ωB97M-V also in C-PCM and a vacuum, 11 runs (3 to 29 atoms): 11 to 1,019 s each on 4 vCPUs (AMD EPYC, Intel Xeon).", "vibrations by B3LYP-D4 in C-PCM water, in PySCF, 7 runs (22 to 29 atoms): 413 to 1,060 s each on 16 vCPUs (AMD EPYC, Intel Xeon).", "a search of outer waters by a learned potential (OrbMol-v2, with a cheap continuum), 9 runs (40 to 65 atoms): 514 to 1,968 s each on 32 vCPUs (AMD EPYC).", "relaxation with outer waters by B3LYP-D4 in C-PCM water, in PySCF, 9 runs (40 to 65 atoms): 252 to 1,007 s each on 16 vCPUs (AMD EPYC, Intel Xeon).", "def2-TZVPD single points in PySCF, in three functionals in SMD water, 4 runs (62 to 65 atoms): 720 to 1,185 s each on 32 vCPUs (AMD EPYC, Intel Xeon).", "def2-TZVPD single points in PySCF, in three functionals in SMD water, 2 runs (58 atoms): 1,025 to 1,082 s each on 16 vCPUs (AMD EPYC).", "vibrations with outer waters by B3LYP-D4 in C-PCM water, in PySCF, 12 runs (40 to 65 atoms): 763 to 2,851 s each on 32 vCPUs (AMD EPYC, Intel Xeon).", "def2-TZVPD single points in PySCF, in three functionals in SMD water, 3 runs (40 atoms): 663 to 699 s each on 8 vCPUs (AMD EPYC).", "ωB97M-V/def2-QZVPPD single point in SMD water, in PySCF, 2 runs (28 to 29 atoms): 277 to 293 s each on 16 vCPUs (AMD EPYC, Intel Xeon).", "ωB97M-V/def2-QZVPPD single point in SMD water, in PySCF, 2 runs (3 to 4 atoms): 8 to 15 s each on 4 vCPUs (AMD EPYC)."]}